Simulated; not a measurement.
{"conductor": "Ta (bcc)", "boundary": "Σ5 (110)/(7-10)[001] asymmetric tilt boundary", "disorientation_deg": 36.9, "series": ["The resistance of grain boundaries in Ta (bcc): the misorientation of the (310) twin, on other planes through [001]", "The resistance of the Σ5 (110)/(7-10)[001] asymmetric tilt boundary in cubic conductors"], "method": "Landauer transmission at zero bias between two semi-infinite perfect crystals, from plane-wave PAW DFT in our DFT code, in r²SCAN, PBEsol, LAK (the meta-GGA of Lebeda, Aschebrock and Kümmel) and PBEsol+SOC (with spin–orbit coupling), all on one structure. The junction's potential comes from a slab of 118 atoms, with about 15 Å or more of each crystal, k-points that span 38 Å or more, a Gaussian smearing of 0.1 eV and no search for lower electronic states. Each crystal's potential comes from a bulk run of its own. The plane waves fade out smoothly around 330 eV in r²SCAN, 300 eV in PBEsol, 570 eV in LAK and 300 eV in PBEsol+SOC. The conductance per area, G, is averaged over the electrons' energies at 300 K, with the atoms at rest, and is summed over 356 inequivalent k-points in r²SCAN, which the program refined. With G₁ and G₂ the perfect crystals' ballistic conductances, the specific resistance is 1/G − (1/G₁ + 1/G₂)/2, a formula that takes the arriving electrons' directions to be randomised. 1 fΩ m² is 10⁻¹⁵ Ω m². In r²SCAN, PBEsol, LAK and PBEsol+SOC we left out the program's second self-consistent run, at 300 K and on refined k-points.", "structure_found_by": "The clean boundary is flat, ordered and at 0 K. 1,172 trials on interatomic potentials, ranked by the learned potential PET-MAD, proposed its forms. r²SCAN relaxed the best in a periodic bicrystal, whose boundaries are about 13 Å apart, and this is the lowest that ended soundly, or the simplest that ties with it. It was then set between two perfect crystals at r²SCAN's lattice, which were held at the offset of that bicrystal's grains, and r²SCAN relaxed the 26 Å between them again, in a slab with about 7 Å or more of each.", "tests": "On 15 ordered grain boundaries in 11 conductors, 25 Å of each crystal in the slab changed the resistance by at most 0.5%. Relaxing a region about 10 Å thicker around each of those boundaries changed its resistance by at most 2%. As a second code, SIESTA with TBtrans repeated 200 of our smaller ordered boundaries in PBEsol, on the same structures and by the same formula. Of those, 95 had a guest, and 183 were drawn at random. It gave no result on 2 more. Our DFT code's whole resistance differed from SIESTA's by a median 1.3%, and by at most 20%.", "lab_check": "This method missed its lab check. As a share of what measured polycrystals show for each boundary crossed, which is itself uncertain by up to twofold, the median resistance of clean coincidence boundaries was about 90% in Al, 20% in Cu and 20% in Ni. Against less certain measurements it was about 50% in Au and 80% in Mo. Aluminium's coherent twin resisted 9 times as much as in its one measurement, in each of two programs. Earlier studies by this method missed too, as real boundaries in bulk metals resisted more than the calculated ones.", "doubts": ["Some of these results are doubtful; see the notes after them."], "results": {"r²SCAN": {"specific_resistance_fOhm_m2": 0.831, "conductance_per_fOhm_m2": 0.7118, "perfect_crystal's_ballistic_conductance_per_fOhm_m2": {"lower grain": 1.71, "upper grain": 1.77}, "percent_of_channels_reflected": {"lower grain": 58.4, "upper grain": 59.9}, "percent_that_must_reflect_for_want_of_a_channel_at_the_same_wavevector_of_this_cell": {"lower grain": 4.0, "upper grain": 8.0}, "program's_estimate_of_the_k_sum's_error_in_the_conductance_percent": 0.6}, "PBEsol": {"specific_resistance_fOhm_m2": 0.767, "conductance_per_fOhm_m2": 0.7541, "perfect_crystal's_ballistic_conductance_per_fOhm_m2": {"lower grain": 1.76, "upper grain": 1.82}, "percent_of_channels_reflected": {"lower grain": 57.1, "upper grain": 58.5}, "percent_that_must_reflect_for_want_of_a_channel_at_the_same_wavevector_of_this_cell": {"lower grain": 4.0, "upper grain": 8.0}, "program's_estimate_of_the_k_sum's_error_in_the_conductance_percent": 0.5}, "LAK": {"specific_resistance_fOhm_m2": 0.913, "conductance_per_fOhm_m2": 0.6598, "perfect_crystal's_ballistic_conductance_per_fOhm_m2": {"lower grain": 1.63, "upper grain": 1.69}, "percent_of_channels_reflected": {"lower grain": 59.5, "upper grain": 61.0}, "percent_that_must_reflect_for_want_of_a_channel_at_the_same_wavevector_of_this_cell": {"lower grain": 4.0, "upper grain": 7.0}, "program's_estimate_of_the_k_sum's_error_in_the_conductance_percent": 0.7}, "PBEsol+SOC": {"specific_resistance_fOhm_m2": 0.778, "conductance_per_fOhm_m2": 0.7458, "perfect_crystal's_ballistic_conductance_per_fOhm_m2": {"lower grain": 1.75, "upper grain": 1.81}, "percent_of_channels_reflected": {"lower grain": 57.3, "upper grain": 58.8}, "percent_that_must_reflect_for_want_of_a_channel_at_the_same_wavevector_of_this_cell": {"lower grain": 4.0, "upper grain": 7.0}, "program's_estimate_of_the_k_sum's_error_in_the_conductance_percent": 0.8}}, "range_across_methods_as_percent_of_their_mean": 17.8, "resistivity_that_one_such_boundary_across_a_line_every_10_nm_would_add_uOhm_cm": {"r²SCAN": 8.31, "PBEsol": 7.67, "LAK": 9.13, "PBEsol+SOC": 7.78}, "copper_calculated_likewise": {"boundary": "Σ5 (210)[001] symmetric tilt boundary", "specific_resistance_fOhm_m2": {"r²SCAN": 0.142, "PBEsol": 0.14, "LAK": 0.146}, "this_boundary's_over_that": {"r²SCAN": 5.9, "PBEsol": 5.5, "LAK": 6.3}}, "the_boundary": {"about": "In r²SCAN, for the clean boundary in the periodic bicrystal. A bond joins atoms within 3.99 Å. An atom is disturbed if its neighbours lie, as a root mean square, over a tenth of the shortest bond from their places in either grain. The grains are distorted even in their middles, so the bicrystal's two boundaries interact. ", "lattice_constants_A": [3.305, 3.305, 3.305], "energy_J_m2": 1.59, "excess_volume_A3_per_A2": 0.21, "repeat's_area_A2": 38.6, "the_boundary's_plane_is": "no mirror or glide plane", "disturbed_atoms_per_nm2": 28.5, "net_bonds_missing_per_nm2": 10.4, "shortest_distances_A": {"bicrystal": {"Ta–Ta": 2.64}, "bulk": {"Ta–Ta": 2.86}}}, "its_electrons": {"method": "r²SCAN", "percent_reflected_at_0.15_eV_below_the_Fermi_level_at_it_and_0.15_eV_above": [60, 59, 59], "least_and_most_Bader_charge_e": {"between_the_crystals": {"Ta": [-0.37, 0.22]}, "in_the_lower_crystal": {"Ta": 0.0}}}, "structure": {"repeat_in_the_plane_A": [[3.3048, 0.0, 0.0], [-1.6524, 11.6843, 0.0]], "lower_crystal": {"fills_the_heights_below_A": 1.614, "vectors_A": [[1.6524, -2.3369, 0.0], [1.6524, 2.3369, 0.0], [-1.6524, 0.0, 2.3369]], "atoms_A": [["Ta", 2.479, 2.337, 7.456]]}, "atoms_between_A": [["Ta", 2.479, 2.339, 2.786], ["Ta", 0.826, 4.669, 2.784], ["Ta", -0.826, 7.007, 2.775], ["Ta", 0.826, 9.349, 2.777], ["Ta", 0.826, 0.007, 2.785], ["Ta", 0.826, 2.335, 5.131], ["Ta", 2.479, 4.67, 5.129], ["Ta", 0.826, 7.014, 5.104], ["Ta", -0.826, 9.349, 5.108], ["Ta", 2.479, 0.004, 5.13], ["Ta", 2.479, 2.342, 7.503], ["Ta", 0.826, 4.652, 7.457], ["Ta", -0.826, 7.001, 7.434], ["Ta", 0.826, 9.352, 7.441], ["Ta", 0.826, 0.034, 7.463], ["Ta", -0.826, 9.355, 9.748], ["Ta", 0.826, 11.703, 9.76], ["Ta", 2.479, 4.656, 9.755], ["Ta", 0.826, 7.009, 9.779], ["Ta", 0.826, 2.343, 9.942], ["Ta", 0.826, 4.616, 11.953], ["Ta", 0.826, 0.12, 11.989], ["Ta", 0.826, 9.25, 12.025], ["Ta", -0.826, 6.913, 12.125], ["Ta", 2.479, 2.397, 12.711], ["Ta", 0.826, 11.088, 14.038], ["Ta", 0.826, 7.555, 14.329], ["Ta", 0.826, 4.505, 14.596], ["Ta", 0.826, 1.359, 15.042], ["Ta", -0.826, 9.581, 15.678], ["Ta", -0.826, 6.33, 16.151], ["Ta", 2.479, 3.124, 16.455], ["Ta", 0.826, 11.534, 17.012], ["Ta", 0.826, 8.237, 17.512], ["Ta", 0.826, 4.933, 17.927], ["Ta", 0.826, 1.714, 18.349], ["Ta", -0.826, 10.118, 18.904], ["Ta", -0.826, 6.813, 19.375], ["Ta", 2.479, 3.559, 19.8], ["Ta", 2.479, 0.303, 20.257], ["Ta", 0.826, 8.706, 20.767], ["Ta", 0.826, 5.418, 21.23], ["Ta", 0.826, 2.158, 21.675], ["Ta", -0.826, 10.581, 22.144], ["Ta", -0.826, 7.296, 22.621], ["Ta", 2.479, 4.019, 23.086], ["Ta", 2.479, 0.754, 23.548], ["Ta", 0.826, 9.165, 24.019], ["Ta", 0.826, 5.892, 24.493], ["Ta", 0.826, 2.621, 24.955], ["Ta", -0.826, 11.032, 25.424], ["Ta", -0.826, 7.76, 25.899], ["Ta", 2.479, 4.485, 26.363], ["Ta", 2.479, 1.213, 26.826], ["Ta", 0.826, 9.625, 27.297], ["Ta", 0.826, 6.351, 27.766]], "upper_crystal": {"fills_the_heights_above_A": 27.993, "vectors_A": [[-3.3048, 0.0, 0.0], [-1.6524, -11.6843, 0.0], [0.0, -3.2716, 0.4674]], "atoms_A": [["Ta", 0.826, 2.144, 21.684]]}}, "notes_on_the_results": {"doubts": ["The bicrystal in which it was searched was distorted even in its grains' middles, so thicker grains may have another form."]}, "run_times": ["r²SCAN relaxation between two leads, in our DFT code (86 atoms): 18 s on one H100.", "r²SCAN transmission in our DFT code (118 atoms): 118 s on one H100.", "PBEsol transmission in our DFT code (118 atoms): 100 s on one H100.", "LAK transmission in our DFT code (118 atoms): 113 s on one H100.", "PBEsol+SOC transmission in our DFT code (118 atoms): 526 s on one H100."]}